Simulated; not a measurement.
{"formula": "MgTeO3·6H2O", "space_group": "R3", "property": "lattice thermal conductivity", "of": {"temperature_K": 600}, "method": {"name": "the phonons' Boltzmann equation by relaxation times, with three-phonon and isotope scattering, and wave-like tunnelling between branches, on forces from r²SCAN+rVV10", "program": "The DFT code and phono3py 4.13, with our own scripts for the force constants", "known_error": "In our tests near 300 K, some in PBEsol, crystals that were too anharmonic for this method or had imaginary modes came out at 0.3 to 4 times the measured value."}, "notes": ["The crystal is taken as perfectly ordered, and any mixing of its elements on one kind of site, as in a solid solution, would usually lower the conductivity, and greatly if their masses differ widely.", "Hydrogen's zero-point motion is large, and its effect on the force constants is left out. An element's sites are numbered in the order in which the structure lists them.", "Wavevectors q are in the reciprocal axes of the conventional cell.", "The values leave out spin–orbit coupling.", "The remaining notes are on the crystal's structure and ground state.", "In a crystal of molecules, the gap in r²SCAN+rVV10 was typically 35 to 45% narrower than by G₀W₀ in our tests."], "caution": "Some of these results are doubtful; see the notes after them.", "values": {"conductivity_W_per_m_K": null}, "structure": {"cell": {"a": 8.933, "c": 8.767}, "sites": [["Mg", "3a", 0, 0, -0.0015], ["H", "9b", 0.0224, 0.1834, 0.2527], ["H", "9b", 0.0237, 0.4081, 0.7843], ["H", "9b", 0.0307, 0.5541, 0.5062], ["H", "9b", 0.1341, 0.761, 0.4944], ["Te", "3a", 0, 0, 0.5398], ["O", "9b", 0.0078, 0.8131, 0.8669], ["O", "9b", 0.0593, 0.2043, 0.4335], ["O", "9b", 0.1492, 0.476, 0.8088]], "relaxed_in": "r²SCAN+rVV10", "starting_structure": "a calculated one from the Materials Project"}, "ground_state": {"method": "r²SCAN+rVV10", "program": "dft", "energy_above_hull_meV_per_atom": 0, "magnetic_order": "none"}, "notes_on_the_results": {"notes": ["The conductivity isn't settled, since the fitted force constants give imaginary phonons, among them one of 11i cm⁻¹ at q = (0, 0, 1/2) (in the Brillouin zone of R3), moving the atoms mostly perpendicular to c, with 59% of its kinetic energy on Te and 35% on O (14% on O2 and 12% on O1), so the crystal may be unstable at 0 K in this method, though the error from the fit or the k-points can be as large in a soft mode.", "With the imaginary modes simply left out, phono3py gives 1.4 W/(m K) at 600 K, as a mean over directions, with principal values from 1.2 to 1.5. That is by relaxation times and tunnelling, and without four-phonon scattering. It may be far off, and counts as no value. In our test in DFT, five real crystals with modes of up to 110i cm⁻¹ came out at 0.3 to 1.9 times their measured conductivities.", "Its harmonic spectrum, by frozen waves, leaves it unsettled whether any mode is imaginary. The lowest came out at 11i cm⁻¹ at q = (0, 0, 3/5)."]}, "run_times": {"this_property": ["Drawing of randomly displaced supercells: 3 s on 4 vCPUs (AMD EPYC).", "r²SCAN+rVV10 single point, 84 runs: from 5 s (92 atoms, 4 k-points) to 26 s (92 atoms, 2×2×2 k-mesh) on 16 vCPUs, summing to 13 min.", "r²SCAN+rVV10 single point, 12 runs: from 10 s (92 atoms, 2 k-points) to 26 s (69 atoms, 4 k-points) on 4 vCPUs, summing to 3.9 min.", "r²SCAN DFPT permittivity and Born charges with their ground state (23 atoms, 54 k-points, further k-points of its own for the field's response): 10 s on 16 vCPUs (Intel Xeon).", "phono3py, harmonic phonons, after a fit of force constants to given forces (23 atoms, 375 q-points): 4.7 min on 16 vCPUs (Intel Xeon).", "phono3py, phonon Boltzmann transport by relaxation times with three-phonon scattering, after a fit of force constants to given forces (23 atoms, 375 q-points): 6.6 min on 16 vCPUs (Intel Xeon).", "Together these used 6.9 vCPU-hours."]}}